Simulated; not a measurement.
{"formula": "Tl2CaMgBr6", "space_group": "R-3", "property": "refractive index and optical absorption", "method": {"name": "r²SCAN with spin–orbit coupling, by independent particles, with the shift that would give HSE06's gap without the coupling, and without excitons, local fields or phonons", "program": "dft", "known_error": "In our tests it missed 15 measured gaps of compounds of Tl, Pb or Bi by 0.4 eV on average, mostly too low, and eight refractive indices were 4% too high."}, "notes": ["Each transition is smeared by 0.1 eV, which limits how well an onset is placed.", "In our tests on five halides of Tl or Pb, HSE06's gap with the coupling was 0.4 to 1.0 eV narrower than the measured one.", "The remaining notes are on the crystal's structure and ground state.", "Without spin–orbit coupling, the gap in r²SCAN+rVV10 of a halide of Tl or Pb is typically about 10% too narrow.", "With spin–orbit coupling a gap in r²SCAN+rVV10 is usually too narrow, so it needn't be nearer the real one than the gap without."], "structure": {"cell": {"a": 7.707, "c": 18.125}, "sites": [["Tl", "6c", 0, 0, 0.2631], ["Ca", "3a", 0, 0, 0], ["Mg", "3b", 0, 0, 0.5], ["Br", "18f", 0.0169, 0.4344, 0.2494]], "relaxed_in": "r²SCAN+rVV10", "starting_structure": "a calculated one from the Alexandria database"}, "values": {"refractive_index_at_long_wavelengths": 1.98, "electronic_permittivity": 3.91, "refractive_index_at_589_nm": 2.04, "refractive_index_at_589_nm_by_polarisation": {"across c": 2.06, "along c": 2.01}, "birefringence_at_long_wavelengths": 0.041, "birefringence_at_589_nm": 0.046, "abbe_number": 21, "onset_of_direct_absorption_at_1_per_μm_eV": 4.39, "onset_above_band_gap_eV": 0.04, "onset_of_direct_absorption_at_10_per_μm_eV": 4.57, "direct_absorption_at_589_nm_per_μm": 0, "efficiency_of_an_ideal_solar_cell_0.5_μm_thick_by_direct_absorption_percent": 0.0}, "ground_state": {"method": "r²SCAN+rVV10", "program": "dft", "energy_above_hull_meV_per_atom": 38, "magnetic_order": "none"}, "notes_on_the_results": {"notes": ["Every transition is moved up by 0.48 eV, which without the coupling would make the least direct gap 4.73 eV, as in HSE06. The coupling narrows r²SCAN's least direct gap by 0.33 eV, to 3.91 eV, which the shift makes 4.39 eV. It narrows r²SCAN's band gap by 0.34 eV, and the same change turns the 4.70 eV in HSE06 into 4.36 eV.", "All polarisations reach 1 per μm together, at 4.39 eV.", "Up to 11 eV, the mean ε₂, smoothed by 0.1 eV, has peaks of 6.4 at 6.8 eV and 3.9 at 10.0 eV.", "Without the coupling, by the same functional and shift, absorption would reach 1 per μm at 4.75 eV, which is 0.05 eV above its band gap of 4.70 eV; the spread between polarisations would be 0.09 eV; the index at 589 nm would be 2.02; the Abbe number would be 23.8; a film's efficiency would be 0.0%.", "The remaining notes are on the crystal's structure and ground state.", "The crystal's relaxation began in space group R3 with 10 atoms in the primitive cell, and ended within 0.03 Å of the higher symmetry of space group R-3."]}, "run_times": {"this_property": ["r²SCAN single point, 2 runs (10 atoms): 6 s (3×3×3 k-mesh) and 27 s (5×5×5 k-mesh) on 4 vCPUs (Intel Xeon).", "r²SCAN single point with band energies, 3 runs (10 atoms, 3×3×3 k-mesh): from 13 s (bands at 15 k-points) to 23 s (bands at 48 k-points) on 4 vCPUs (Intel Xeon), summing to 55 s.", "HSE06 single point with band energies (10 atoms, 16 k-points, bands at 4 k-points): 13 s on 16 vCPUs (AMD EPYC).", "r²SCAN+SOC single point with band energies (10 atoms, 3×3×3 k-mesh, with a search for the band edges over many further k-points): 10 s on 16 vCPUs (Intel Xeon).", "r²SCAN+SOC single point with independent-particle optics (10 atoms, 4×4×4 k-mesh, 12×12×12 k-mesh for the optics, 208 bands): 7.4 min on 16 vCPUs (Intel Xeon).", "r²SCAN single point with independent-particle optics (10 atoms, 4×4×4 k-mesh, 12×12×12 k-mesh for the optics, 104 bands): 71 s on 16 vCPUs (Intel Xeon).", "r²SCAN single point with independent-particle optics (10 atoms, 4×4×4 k-mesh, 104 bands, k·p interpolation between the k-points): 53 s on 4 vCPUs (Intel Xeon).", "Together these used 2.5 vCPU-hours."]}}